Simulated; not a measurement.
{"formula": "Mg2GeSe4", "space_group": "Pnma", "property": "point defect", "of": {"defect": "interstitial H"}, "method": {"name": "HSE06 supercell at one k-point, with the atoms held where r²SCAN left them after a search in PBEsol, and corrected for its size", "program": "VASP 6.6.1, with our DFT code for the band gap and the permittivities, and pydefect 0.10.1 for the correction", "known_error": "This sort of defect wasn't checked systematically, but donors' levels deeper than 0.1 eV were 0.3 eV from measured ones on average, and anion vacancies' 0.5 eV."}, "notes": ["Charges from +1 to −1 were calculated, in a supercell of 56 atoms whose images lie 10.1 Å apart. There, at one mean-value k-point, away from Γ, VASP relaxed eleven defect structures with PBEsol, and then, with r²SCAN, the best at each charge that the defect held. A relaxation stops, often at its first step in the second functional, once it is predicted to gain under 4 meV more in the first or 8 meV in the second, and that gain is counted. One that runs out of steps may have up to 50 meV left. The size correction (after Kumagai and Oba) uses a static permittivity of 9.8 to 11.5 by axis.", "Only its likeliest places were calculated, so a lower one may have been missed. Only the nearest neighbours are listed, so longer bonds may be left out.", "The remaining notes are on the crystal's structure and ground state.", "The gap in r²SCAN is typically 20 to 30% too narrow, by our tests."], "caution": "Some of these results are doubtful; see the notes after them.", "values": {"host_band_gap_eV": 2.43, "stable_charges": [1, -1], "transition_levels": [{"charges": "+1/-1", "above_valence_band_eV": 1.75, "below_conduction_band_eV": 0.67}]}, "structure": {"cell": {"a": 13.503, "b": 7.856, "c": 6.341}, "sites": [["Mg", "4a", 0, 0, 0], ["Mg", "4c", 0.2312, 0.25, 0.4968], ["Ge", "4c", 0.4116, 0.25, 0.9108], ["Se", "4c", 0.0709, 0.25, 0.748], ["Se", "4c", 0.4073, 0.25, 0.2787], ["Se", "8d", 0.168, 0.5157, 0.2458]], "relaxed_in": "r²SCAN", "starting_structure": "a calculated one from the Materials Project"}, "ground_state": {"method": "r²SCAN", "program": "our DFT code", "energy_above_hull_meV_per_atom": 0, "magnetic_order": "none"}, "notes_on_the_results": {"notes": ["VASP then ran HSE06 on four of the defect's structures and on the perfect cell, with the atoms held. Those are the states that were stable in r²SCAN or might become so, and the hybrid hasn't tested any other charge. The valence-band top is the perfect cell's highest level, moved by r²SCAN's step from its k-point to the true top, and the gap of 2.4 eV is HSE06's by our DFT code.", "As the Fermi level rises through the gap, the defect's charge goes from +1 to −1. (+1/−1) lies 1.75 eV above the valence-band top and 0.67 eV below the conduction-band bottom. It takes more than one electron at once (negative U), and there the charge 0 lies 0.30 eV higher.", "Counting from the valence-band top, the study from r²SCAN's energies, in the same gap, has (+1/−1) at 1.73 eV.", "At a charge of +1, it has 1 Se at 1.54 Å. At a charge of −1, it has 1 Se at 1.52 Å.", "HSE06 often makes so wide a gap too narrow, by a few tenths of an eV or, in the widest, by over 2 eV, so levels may lie further from one edge or both than is given, and one just inside the true gap may be missed.", "The remaining notes are on the crystal's structure and ground state.", "Learned potentials relaxed some other structures of this formula and put them higher, and DFT didn't calculate them, so one may still be lower."]}, "run_times": {"this_property": ["Our DFT code, r²SCAN single point (28 atoms, 18 k-points): 24 s on 4 vCPUs (AMD EPYC).", "Our DFT code, HSE06 single point with band energies (28 atoms, 18 k-points, bands at 1 k-point): 2.7 min on 32 vCPUs (AMD EPYC).", "Our DFT code, r²SCAN single point with band energies (28 atoms, 32 k-points, bands at 4 k-points): 13 s on 16 vCPUs (AMD EPYC).", "Our DFT code, r²SCAN DFPT Γ-point phonons, permittivity and Born charges with their ground state (28 atoms, 24 k-points, further k-points of its own for the field's response): 5.5 min on 16 vCPUs (AMD EPYC).", "pydefect, finite-size charge corrections, 21 runs: 2 to 4 s each on 4 vCPUs, summing to 55 s.", "Its runs, timed or not, include those on the perfect crystal, and the semilocal search for the defect's structures."]}}